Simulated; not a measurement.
{"formula": "C7H7BBr2O4", "space_group": "P-1", "property": "relaxed structure and formation energy", "method": {"name": "r²SCAN+rVV10", "program": "dft", "known_error": "On molecular and organic crystals with hydrogen in our tests, none with a Hubbard U, it put 14 formation energies 0.1 eV per atom below their measured enthalpies, and made volumes 5% too small, on average. Its competing phases and elements may have used any of our builds. Put on one zero, their energies agreed within 0.13 meV per atom in nine of ten, but about one magnetic run in fifty ended in another state."}, "notes": ["The hull is built from a list of measured and predicted phases of these elements, in the same method. Most of those were relaxed by a learned potential and then loosely by DFT, which in a few left the potential's cell as it was.", "The formation energy leaves out zero-point energy, which matters with so much hydrogen.", "The cohesive energy is relative to free atoms, and not to free molecules.", "An organic compound can lie far above the hull and still keep, since its bonds change only over high barriers.", "The groups are judged by their atoms' distances, and leave out bonds to metals.", "A label such as C1 counts that element's sites, in the structure's order.", "Our list of phases has no other structure of this formula, so none was compared.", "In a crystal of molecules, the gap in r²SCAN+rVV10 was typically 35 to 45% narrower than by G₀W₀ in our tests."], "values": {"formation_energy_eV_per_atom": -0.531, "energy_above_hull_meV_per_atom": 251, "cohesive_energy_eV_per_atom": 4.86, "band_gap_eV": 2.65, "gap_is_direct": false, "least_direct_gap_eV": 2.68, "density_g_per_cm3": 2.17, "volume_Å3_per_atom": 11.89, "magnetic_order": "none", "covalent_groups_of_non_metals_per_formula_unit": {"C7H5BBr2O3": 1, "H2O": 1}, "dimensions_of_bonding": 0, "is_polar": false, "nearest_neighbours_Å": {"H–O": 0.98, "C–H": 1.08, "C–O": 1.23, "B–O": 1.36, "C–C": 1.38, "C–Br": 1.89}, "neighbours": {"C1 and C6": "1 H at 1.08 Å and 2 C at 1.38 to 1.39 Å (C–C–C 118 to 120°)", "C2": "2 C at 1.39 and 1.41 Å (119° apart) and 1 B at 1.59 Å", "C3 and C7": "2 C at 1.38 to 1.40 Å (122° apart) and 1 Br at 1.89 to 1.90 Å", "C4": "3 C (1 at 1.40, 1 at 1.41 and 1 at 1.45 Å)", "C5": "1 H at 1.10 Å, 1 O at 1.23 Å and 1 C at 1.45 Å (O–C–C 122°)", "H1, H4 and H5": "1 C at 1.08 to 1.10 Å", "H2, H3 and H7": "1 O at 0.98 to 1.00 Å, facing 1 O at 1.59 to 1.75 Å (O–H···O 175 to 180°)", "H6": "1 O at 0.98 Å, facing 1 O at 1.79 Å (O–H···O 162°)", "B": "2 O at 1.36 Å (120° apart) and 1 C at 1.59 Å", "O1 and O3": "1 H at 0.99 to 1.00 Å and 1 B at 1.36 Å", "O2": "1 C at 1.23 Å", "O4": "2 H at 0.98 Å (108° apart)", "Br1 and Br2": "1 C at 1.89 to 1.90 Å"}, "lowest_mixture_of_other_formulas": [{"formula": "(H3O)Br", "space_group": "R3m", "share_of_atoms": 0.476, "formation_energy_eV_per_atom": -0.827, "structure_is_from": "the Materials Project"}, {"formula": "C", "share_of_atoms": 0.333}, {"formula": "HBO2", "space_group": "P2_1/c", "share_of_atoms": 0.191, "formation_energy_eV_per_atom": -2.038, "structure_is_from": "the Materials Project"}], "energy_above_that_mixture_meV_per_atom": 251}, "measured": ["Measured at an unlisted temperature: a = 7.056 Å, b = 8.375 Å, c = 9.656 Å, α = 89.99°, β = 80.39° and γ = 71.67° (New Journal of Chemistry, 2007; COD 7052073). The relaxed volume is 6.4% smaller. In the measured cell, the relaxed fractional coordinates put every atom but H within 0.15 Å of its measured place, and every H within 0.26 Å. A measured place of H is often rough, above all where it was found with X-rays, which hardly see H and put it too near the atom that it is bonded to.", "Measured: volume 12.70 Å³/atom (293 K, diffraction)."], "structure": {"cell": {"a": 6.861, "b": 8.291, "c": 9.45, "alpha": 88.23, "beta": 79.36, "gamma": 71}, "sites": [["C", "2i", 0.1716, 0.2711, 0.0658], ["C", "2i", 0.1728, 0.1981, 0.2], ["C", "2i", 0.2164, 0.1675, 0.9427], ["C", "2i", 0.2213, 0.0193, 0.2085], ["C", "2i", 0.2367, 0.946, 0.3496], ["C", "2i", 0.2595, 0.9922, 0.9485], ["C", "2i", 0.2617, 0.9202, 0.0826], ["H", "2i", 0.1372, 0.4077, 0.0559], ["H", "2i", 0.1861, 0.685, 0.613], ["H", "2i", 0.1917, 0.4791, 0.4485], ["H", "2i", 0.2577, 0.809, 0.3592], ["H", "2i", 0.2908, 0.9141, 0.8517], ["H", "2i", 0.3127, 0.8841, 0.5905], ["H", "2i", 0.4826, 0.7238, 0.6409], ["B", "2i", 0.1111, 0.3178, 0.3405], ["O", "2i", 0.0887, 0.6309, 0.5822], ["O", "2i", 0.2284, 0.0327, 0.4549], ["O", "2i", 0.2514, 0.3908, 0.3702], ["O", "2i", 0.3317, 0.7851, 0.6521], ["Br", "2i", 0.2216, 0.2668, 0.7596], ["Br", "2i", 0.3322, 0.6794, 0.0864]], "relaxed_in": "r²SCAN+rVV10", "before_relaxation": {"source": "a measured one from the Crystallography Open Database", "space_group": "P-1", "cell": {"a": 7.056, "b": 8.375, "c": 9.656, "alpha": 89.99, "beta": 80.39, "gamma": 71.67}, "sites": [["C", "2i", 0.1674, 0.2652, 0.0699], ["C", "2i", 0.1688, 0.196, 0.1998], ["C", "2i", 0.214, 0.1618, 0.9486], ["C", "2i", 0.2186, 0.0209, 0.2067], ["C", "2i", 0.2327, 0.9497, 0.3443], ["C", "2i", 0.2599, 0.9897, 0.9534], ["C", "2i", 0.2624, 0.9207, 0.0828], ["H", "2i", 0.1352, 0.3813, 0.0638], ["H", "2i", 0.1511, 0.6816, 0.6177], ["H", "2i", 0.1892, 0.4612, 0.4343], ["H", "2i", 0.2487, 0.8357, 0.3522], ["H", "2i", 0.2884, 0.9219, 0.8714], ["H", "2i", 0.329, 0.867, 0.589], ["H", "2i", 0.457, 0.735, 0.645], ["B", "2i", 0.1071, 0.3186, 0.3381], ["O", "2i", 0.0843, 0.6291, 0.5881], ["O", "2i", 0.2243, 0.0337, 0.4482], ["O", "2i", 0.2433, 0.3899, 0.3694], ["O", "2i", 0.3426, 0.7809, 0.645], ["Br", "2i", 0.2153, 0.2569, 0.771], ["Br", "2i", 0.3335, 0.683, 0.0844]]}}, "notes_on_the_results": {"notes": ["DFT reaches this structure both by itself and after a learned potential has taken the relaxation's first steps. No distortion of lower symmetry was looked for, except any that an order of spins or orbitals brings, so the crystal may be unstable against one.", "Its volume ends 6% smaller than in the measured structure from which it began. The calculation leaves out thermal and zero-point expansion.", "The strongest bonds, judged by their lengths, form separate C₇H₅BO₃Br₂ and H₂O groups, and the shortest contact between those is H–O at 1.59 Å. Between atoms other than H it is O–O at 2.59 Å.", "The formation energy is relative to graphite, H₂ molecules, α-rhombohedral B, O₂ molecules and solid Br₂.", "No moments survive from a start with parallel spins.", "The band gap is indirect, from the zone-boundary point k = (0, 0, 0.5) to Γ. The least direct gap lies at Γ. Here k is in the reciprocal axes of the conventional cell."]}, "run_times": {"relaxation_and_ground_state": ["The learned potential PET-MAD, first guess at the structure, which DFT may not use (42 atoms): 27 s on 4 vCPUs (AMD EPYC).", "r²SCAN+rVV10 single point, 2 runs (42 atoms, 24 k-points, spin-polarised): 10 to 14 s each on 16 vCPUs (AMD EPYC).", "r²SCAN+rVV10 relaxation, 4 runs (42 atoms): from 12 s (18 k-points, 3 steps) to 32 s (24 k-points, 12 steps) on 16 vCPUs (AMD EPYC), summing to 82 s.", "r²SCAN+rVV10 single point with band energies, 2 runs (42 atoms, 24 k-points): 9 s (bands at 15 k-points) and 13 s (bands at 93 k-points) on 16 vCPUs (AMD EPYC).", "Together these used 36 vCPU-minutes."]}}